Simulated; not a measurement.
{"formula": "NdAlGe", "space_group": "I4_1md", "property": "relaxed structure and ground state", "method": {"name": "r²SCAN0", "program": "our DFT code", "in_general": "The crystal is relaxed with density functional theory in our DFT code, a plane-wave PAW code, using r²SCAN0, a hybrid of r²SCAN with a quarter of exact exchange, with spin. DFT starts from a learned potential's guess (PET-MAD or PET-OMat) where that lies near the starting structure, and from the starting structure too where the guess goes far. A few collinear magnetic orders are tried wherever a moment survives, and the relaxation keeps the starting symmetry unless such an order lowers it. All this is at 0 K, for perfectly ordered crystals, without zero-point energy, spin–orbit coupling, a Hubbard U or long-range dispersion forces. Here r²SCAN relaxes each crystal first and searches its magnetic orders. r²SCAN0 then relaxes it again on a coarser k-mesh, and its energy is corrected to the usual mesh by the change that r²SCAN shows between the two. In HSE06, where we tested it, that leaves an error of about 2 meV per atom in an insulator, and up to 20 in a metal. Where both functionals give a crystal no moments and a gap of over 0.15 eV, and r²SCAN shows that the coarser mesh displaces its structure, that is corrected in the same way.", "caveats": ["Holding 4f in the core can leave false steps in formation energy against La and Lu, which keep it in the valence. We haven't measured them in r²SCAN0. A frozen 4f shell overstates the lanthanides' contraction. In our r²SCAN tests against measured cells, insulators' volumes were typically 2% too large with Pr or Nd and 1 to 2% too small with Dy to Tm, against 0.5% too large with Y, La or Lu.", "Our PAW files hold the 4f electrons of Nd in the core, as those of a trivalent ion, so its 4f moments and levels are left out unless a method treats that shell by name."]}, "notes": ["Nd is calculated as trivalent, with its 4f electrons held in the core, so their moment and levels are left out. Its PAW file is pslibrary's, regenerated by Quantum ESPRESSO 7.5's atomic code with an added f projector that was set by agreement with VASP.", "Holding 4f in the core can leave false steps in formation energy against La and Lu, which keep it in the valence. We haven't measured them in r²SCAN0. A frozen 4f shell overstates the lanthanides' contraction. In our r²SCAN tests against measured cells, insulators' volumes were typically 2% too large with Pr or Nd and 1 to 2% too small with Dy to Tm, against 0.5% too large with Y, La or Lu."], "structure": {"cell": {"a": 4.255, "c": 14.597}, "sites": [["Nd", "4a", 0, 0, 0], ["Al", "4a", 0, 0, 0.4162], ["Ge", "4a", 0, 0, 0.5822]], "relaxed_in": "r²SCAN0", "starting_structure": "a calculated one from the Materials Project", "before_relaxation": {"space_group": "I4_1md", "cell": {"a": 4.268, "c": 14.655}, "sites": [["Nd", "4a", 0, 0, 0], ["Al", "4a", 0, 0, 0.416], ["Ge", "4a", 0, 0, 0.5821]]}}, "values": {"volume_Å3_per_atom": 22.02, "density_g_per_cm3": 6.13, "formation_energy_eV_per_atom": -0.871, "band_gap_eV": 0.0, "magnetic_order_without_4f_moments": "none"}, "notes_on_the_results": {"notes": ["Relaxed NdAlGe: space group I4_1md, 6 atoms in the primitive cell, 22.02 Å³ per atom, 6.13 g/cm³", "Neighbours: Nd has 6 Al (2 at 3.23 and 4 at 3.25 Å) and 6 Ge at 3.24 Å. Al has 3 Ge (1 at 2.42 and 2 at 2.46 Å) and 6 Nd (2 at 3.23 and 4 at 3.25 Å). Ge has 3 Al (1 at 2.42 and 2 at 2.46 Å) and 6 Nd at 3.24 Å.", "Formation energy: −0.871 eV per atom, from double hcp Nd (space group P6_3/mmc), fcc Al (space group Fm-3m) and Ge (space group Fd-3m).", "Magnetism: no moments. Nd's 4f moment is left out, since its 4f electrons are held in the core. No lower state with moments came from a search in r²SCAN.", "r²SCAN had relaxed the crystal to 22.25 Å³ per atom.", "Band gap (r²SCAN0): none, as the valence and conduction bands overlap, by at least 0.07 eV."]}, "run_times": {"this_calculation": ["Our DFT code, r²SCAN single point, 7 runs (6 atoms): from 5 s (147 k-points) to 11 s (800 k-points) on 4 vCPUs (AMD EPYC), summing to 57 s.", "Our DFT code, r²SCAN relaxation, 2 runs (6 atoms): 11 s (147 k-points, 5 steps) and 16 s (288 k-points, 4 steps) on 4 vCPUs (AMD EPYC).", "Our DFT code, r²SCAN0 relaxation (6 atoms, 147 k-points, 4 steps): 3.6 min on 16 vCPUs (AMD EPYC).", "Our DFT code, r²SCAN single point with band energies, 3 runs (6 atoms, 400 k-points): from 10 s (bands at 33 k-points) to 14 s (bands at 174 k-points) on 4 vCPUs (AMD EPYC), summing to 37 s.", "Our DFT code, r²SCAN single point with band energies (6 atoms, 400 k-points, bands at 548 k-points): 12 s on 16 vCPUs (AMD EPYC).", "Our DFT code, r²SCAN0 single point (6 atoms, 147 k-points): 31 s on 16 vCPUs (AMD EPYC).", "Our DFT code, r²SCAN0 single point with band energies (6 atoms, 147 k-points, bands at 11 k-points): 2.2 min on 16 vCPUs (AMD EPYC).", "Together these used 1.9 vCPU-hours."]}}